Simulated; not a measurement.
{"formula": "Ge7Si25", "space_group": "P1", "property": "relaxed structure and formation energy", "method": {"name": "r²SCAN", "program": "dft", "known_error": "On alloys and other crystals with few anions or none in our tests, it missed measured formation enthalpies by 0.05 eV per atom and volumes by 1.5% on average. Its competing phases and elements may have used one too. Put on one zero, their energies agreed within 0.13 meV per atom in nine of ten, but about one magnetic run in fifty ended in another state."}, "notes": ["A learned potential took the relaxation's first steps, and DFT finished it. No distortion of lower symmetry was looked for, except any that an order of spins or orbitals brings, so the crystal may be unstable against one.", "The hull is built from a list of measured and predicted phases of these elements, in the same method. Most of those were relaxed by a learned potential and then loosely by DFT, which in a few left the potential's cell as it was.", "A label such as Ge1 counts that element's sites, in the structure's order.", "The formation energy is relative to diamond Ge and diamond Si.", "Our list of phases has no other structure of this formula, so none was compared."], "structure": {"cell": {"a": 7.762, "b": 8.678, "c": 11.641, "alpha": 72.64, "beta": 89.99, "gamma": 63.43}, "sites": [["Ge", "1a", 0, 0, 0], ["Ge", "1a", 0.0593, 0.3836, 0.7464], ["Ge", "1a", 0.2248, 0.0622, 0.8714], ["Ge", "1a", 0.2858, 0.4427, 0.6184], ["Ge", "1a", 0.4082, 0.192, 0.1218], ["Ge", "1a", 0.4717, 0.5658, 0.8714], ["Ge", "1a", 0.6603, 0.6899, 0.1243], ["Si", "1a", 0.0321, 0.9415, 0.6216], ["Si", "1a", 0.0967, 0.3131, 0.3735], ["Si", "1a", 0.125, 0.759, 0.4949], ["Si", "1a", 0.1604, 0.6853, 0.1262], ["Si", "1a", 0.1873, 0.1282, 0.248], ["Si", "1a", 0.2481, 0.5073, 0.9973], ["Si", "1a", 0.3151, 0.8792, 0.7421], ["Si", "1a", 0.3443, 0.8178, 0.3715], ["Si", "1a", 0.3796, 0.2497, 0.4948], ["Si", "1a", 0.4379, 0.627, 0.2498], ["Si", "1a", 0.5059, 0.0036, 0.9955], ["Si", "1a", 0.5351, 0.9399, 0.6202], ["Si", "1a", 0.5686, 0.3757, 0.7459], ["Si", "1a", 0.5973, 0.315, 0.3726], ["Si", "1a", 0.6262, 0.7543, 0.4951], ["Si", "1a", 0.6923, 0.1286, 0.2484], ["Si", "1a", 0.7194, 0.066, 0.8695], ["Si", "1a", 0.7557, 0.5013, 0.9983], ["Si", "1a", 0.7794, 0.4431, 0.6192], ["Si", "1a", 0.8137, 0.8787, 0.7462], ["Si", "1a", 0.8465, 0.8165, 0.3722], ["Si", "1a", 0.877, 0.2529, 0.4975], ["Si", "1a", 0.9078, 0.1923, 0.1239], ["Si", "1a", 0.9444, 0.6247, 0.2514], ["Si", "1a", 0.9684, 0.5701, 0.8739]], "relaxed_in": "r²SCAN", "before_relaxation": {"source": "a calculated one from the Open Quantum Materials Database", "space_group": "P1", "cell": {"a": 7.804, "b": 8.727, "c": 11.71, "alpha": 72.64, "beta": 89.99, "gamma": 63.44}, "sites": [["Ge", "1a", 0, 0, 0], ["Ge", "1a", 0.0589, 0.3845, 0.7454], ["Ge", "1a", 0.2261, 0.0618, 0.8707], ["Ge", "1a", 0.2869, 0.443, 0.6173], ["Ge", "1a", 0.4089, 0.1918, 0.1219], ["Ge", "1a", 0.4724, 0.5656, 0.8707], ["Ge", "1a", 0.661, 0.6896, 0.1238], ["Si", "1a", 0.0324, 0.9421, 0.6205], ["Si", "1a", 0.0972, 0.3134, 0.3729], ["Si", "1a", 0.1252, 0.7598, 0.494], ["Si", "1a", 0.1612, 0.6847, 0.126], ["Si", "1a", 0.1876, 0.1277, 0.2484], ["Si", "1a", 0.2478, 0.5077, 0.997], ["Si", "1a", 0.3155, 0.8796, 0.7407], ["Si", "1a", 0.3451, 0.8175, 0.3712], ["Si", "1a", 0.3804, 0.2494, 0.4938], ["Si", "1a", 0.438, 0.6268, 0.2496], ["Si", "1a", 0.5072, 0.0037, 0.9948], ["Si", "1a", 0.5357, 0.9401, 0.6193], ["Si", "1a", 0.5701, 0.3751, 0.7452], ["Si", "1a", 0.5977, 0.3151, 0.372], ["Si", "1a", 0.6269, 0.7542, 0.4946], ["Si", "1a", 0.6937, 0.1282, 0.2487], ["Si", "1a", 0.7195, 0.0662, 0.8685], ["Si", "1a", 0.7574, 0.5004, 0.9978], ["Si", "1a", 0.7792, 0.4434, 0.618], ["Si", "1a", 0.8143, 0.8791, 0.7453], ["Si", "1a", 0.8472, 0.8163, 0.3718], ["Si", "1a", 0.8774, 0.2534, 0.4966], ["Si", "1a", 0.9084, 0.1924, 0.1242], ["Si", "1a", 0.9455, 0.6247, 0.2511], ["Si", "1a", 0.9686, 0.5709, 0.8734]]}}, "values": {"formation_energy_eV_per_atom": 0.006, "energy_above_hull_meV_per_atom": 6, "cohesive_energy_eV_per_atom": 4.49, "band_gap_eV": 0.73, "gap_is_direct": false, "least_direct_gap_eV": 0.84, "density_g_per_cm3": 3.04, "volume_Å3_per_atom": 20.66, "magnetic_order": "none", "dimensions_of_bonding": 3, "is_polar": true, "nearest_neighbours_Å": {"Si–Si": 2.35, "Ge–Si": 2.38}, "neighbours": {"Ge1 and Ge4": "3 Si at 2.39 to 2.40 Å and 1 Ge at 2.43 to 2.44 Å", "Ge2 and Ge3": "2 Si at 2.38 to 2.39 Å and 2 Ge at 2.43 to 2.44 Å", "Ge5, Ge6 and Ge7": "4 Si at 2.39 to 2.40 Å [tetrahedron]", "Si1, Si2, Si8, Si12, Si14, Si15, Si20, Si21 and Si22": "4 Si at 2.36 to 2.37 Å [tetrahedron]", "Si3, Si4, Si5, Si9, Si10, Si16, Si17, Si19, Si23, Si24 and Si25": "3 Si at 2.35 to 2.37 Å and 1 Ge at 2.39 to 2.40 Å", "Si6, Si7, Si13 and Si18": "2 Si at 2.35 to 2.36 Å and 2 Ge at 2.39 to 2.40 Å", "Si11": "1 Si at 2.35 Å and 3 Ge (1 at 2.38, 1 at 2.39 and 1 at 2.40 Å)"}, "lowest_mixture_of_other_formulas": [{"formula": "Si", "share_of_atoms": 0.781}, {"formula": "Ge", "share_of_atoms": 0.219}], "energy_above_that_mixture_meV_per_atom": 6}, "notes_on_the_results": {"notes": ["The relaxed crystal is itself among the listed phases, one from OQMD.", "No moments survive from a start with parallel spins.", "The band gap is indirect, from Γ to a point near k = (0, 0, 0.33). At their nearest, the two edges' k-points lie 0.19 Å⁻¹ apart. The least direct gap lies at a point near k = (0.02, 0.02, 0.1). Here k is in the reciprocal axes of the conventional cell.", "At its size, the gap in r²SCAN is typically 20 to 40% too narrow, by our tests, and can be under half the real one."]}, "run_times": {"relaxation_and_ground_state": ["The learned potential PET-MAD, first guess at the structure, which DFT may not use (32 atoms): 19 s on 4 vCPUs (AMD EPYC).", "r²SCAN single point, 2 runs (32 atoms): 20 s (18 k-points, spin-polarised) and 35 s (75 k-points) on 16 vCPUs (AMD EPYC).", "r²SCAN relaxation (32 atoms, 48 k-points, 4 steps): 39 s on 16 vCPUs (AMD EPYC).", "r²SCAN single point with band energies, 5 runs (32 atoms, 48 k-points): from 22 s (bands at 15 k-points) to 73 s (bands at 131 k-points) on 16 vCPUs (AMD EPYC), summing to 3.5 min.", "Together these used 83 vCPU-minutes."]}}